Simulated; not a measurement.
{"material": "amorphous SiO₂/largely crystalline HfO₂ with an oxide layer of Tm, at 3.6×10¹⁴ cations/cm²", "family": "thinner and thicker dipole layers between amorphous silica and largely crystalline hafnia", "design": {"dopant": "Tm", "codopant": null, "share": 50, "cations": 4}, "added_cations_1e14_per_cm2": {"Tm": 3.63}, "method": "Learned potentials made this structure. NEP89 quenched the two films, and PET-MAD relaxed them, and then, with every mass set to 25 u, melted the middle of the stack at 5000 K, held it at 3200 K for 4.5 ps, cooled it to 1400 K in 9 ps and then to 100 K, and relaxed it. r²SCAN in our DFT code at 500 eV (PAW, Γ point, dipole correction) then relaxed it for up to 12 steps, towards 0.12 eV/Å. Atoms tagged 0 stayed where the potentials put them, and those tagged 2 moved as one body. The undoped stacks' and crystalline oxides' values were calculated beforehand in our DFT code, with the same PAW files. A threshold shift is the vacuum step of a blank, which is the same stack with a layer of HfO₂, less this stack's. The learned potential is poor for open 4f shells, so it melted Lu in place of Tm, and only the DFT relaxation tells the two apart. There Tm is trivalent, with its 4f electrons held in the core, so their levels are left out of the gap. The blank's layer has as many cations as this one. What HSE06 adds to the blank is taken from a blank with eight. No cell was tested for whether bonds still join the silica to the hafnia.", "check_against_measurements": "At this dose the method failed its check. With La, Al and Y, mean shifts from the blank were 0.165 V off, where predicting no shift gives 0.166, though the three came out in the measured order. From the stack with no layer, which wasn't the check's zero, they were 0.05 V off. The measured values were interpolated or scaled from other doses, and the other elements and quantities are unchecked at this one. No measured shift was compared for Tm.", "limits": "There is no silicon channel, gate metal or fixed charge, and the layer was put at the interface by hand. The potentials have no explicit long-range electrostatics. PET-MAD's energies favour large dipoles more than r²SCAN's do, so it probably exaggerates differences between layers. The slab's free faces can set its gap. The melt's height is fixed by an assumed volume for each oxide, which the added thickness mostly repeats.", "note": "This is one small glass. Its step scatters from glass to glass by 0.6 to 1.2 V, depending on the layer, so only the mean of many is a prediction. A state's shares are as our DFT code divides it among the atoms, and another division would give other shares.", "caution": "Some of these results are doubtful; see the notes after them.", "zero_of_the_shifts": "The blank only adds HfO₂ to HfO₂, which should shift nothing, yet its vacuum step lies 0.21 ± 0.05 V from that of the stack with no layer, for an unknown cause. So the zero of these shifts is unsure by about that much, and those from the blank were mostly more negative than the measured ones. This layer's mean shift is negative from the blank and positive from the stack with no layer, so the calculation doesn't show which way it moves a threshold.", "threshold_shift_of_all_cells_V": {"mean": -0.012, "standard_error": 0.068, "cells": 128, "mean_from_the_stack_with_no_layer": 0.201}, "r2SCAN": {"vacuum_step_hafnia_less_silica_eV": -2.362, "slab_gap_eV": 3.78, "highest_filled_state_shares": {"O": 0.93, "Si": 0.03, "Hf": 0.0, "Tm": 0.03}, "lowest_empty_state_shares": {"O": 0.4, "Si": 0.0, "Hf": 0.6, "Tm": 0.0}, "threshold_shift_V": 0.487, "largest_force_left_eV_per_angstrom": 0.254, "dopants": {"Tm": {"effective_coordination_number": 4.89, "oxygen_bond_angstrom": 2.19, "share_of_its_oxygens_on_Si": 0.76, "share_of_its_oxygens_on_Hf": 0.53}}, "Si_O_Si_bridges": 37, "oxygens_on_one_Si": 22, "O_O_bonds": 0}, "structure_from_the_learned_potentials": {"cell_angstrom": [10.5, 10.5, 28.0], "elements": "O Si Si Si O O O Si O O O Si Si O Si O Si Si Si O Si O O Si O O O Si Si O O O O O Si O O Si O O Si O O O O Si O O Si O O O O Si O Si O O O Si Si O O Si O O O O O O O O Hf O O Hf O O O O Hf O O Hf Hf O Hf O O O Hf O Hf O O O O O Hf O Hf O O O Hf O O Hf O O Hf Hf O O Hf O O O O Hf Hf O O O O Hf O Hf O O Hf O O O Hf O O O Hf O Hf O O Hf Tm O Tm O Tm O O Tm O O", "tags": "1110001111100100011011100101100111000101100000110010101100000111001000012121221112122112221111122121211122121111212222112211112222121122222211211111111111", "positions_angstrom": [[4.354, 2.734, 12.132], [4.326, 4.224, 11.469], [6.772, 6.974, 9.187], [1.159, 3.825, 6.02], [6.919, 7.622, 6.036], [6.469, 1.469, 6.257], [10.399, 3.859, 9.824], [9.774, 2.571, 10.555], [9.798, 9.802, 13.302], [6.999, 1.923, 14.816], [1.483, 5.71, 15.595], [8.874, 3.632, 6.346], [10.361, 4.846, 8.521], [5.848, 0.706, 12.846], [3.841, 4.795, 5.824], [1.033, 4.197, 7.607], [7.846, 0.888, 6.935], [7.413, 1.107, 10.042], [3.275, 9.635, 10.216], [4.77, 3.497, 5.425], [9.58, 4.09, 13.016], [7.757, 10.412, 11.03], [3.54, 8.113, 10.636], [8.081, 8.376, 6.92], [1.217, 0.791, 8.257], [10.075, 2.696, 12.198], [1.856, 8.238, 7.438], [2.011, 7.037, 14.829], [0.583, 10.434, 9.448], [8.982, 2.022, 6.639], [10.392, 9.069, 8.89], [5.689, 5.128, 11.685], [6.266, 7.531, 10.712], [5.391, 8.079, 13.196], [2.26, 1.358, 7.154], [3.602, 4.779, 7.423], [3.718, 9.927, 8.647], [6.066, 0.68, 14.478], [2.317, 4.683, 5.232], [8.185, 2.532, 10.345], [4.984, 1.335, 11.608], [7.567, 8.204, 8.479], [1.594, 2.268, 6.005], [10.159, 4.002, 5.394], [4.715, 6.122, 5.502], [6.066, 3.047, 6.308], [3.29, 5.337, 12.0], [5.862, 1.568, 10.28], [0.318, 7.854, 7.913], [0.245, 6.421, 8.687], [1.708, 9.916, 10.457], [8.157, 9.908, 6.378], [8.666, 7.562, 13.098], [4.162, 3.597, 8.366], [10.247, 1.06, 10.244], [5.888, 1.748, 17.718], [7.372, 3.883, 5.784], [3.384, 2.216, 7.966], [7.768, 0.681, 8.52], [3.17, 9.232, 7.271], [5.41, 7.195, 6.512], [4.038, 3.965, 9.896], [7.774, 5.833, 9.684], [9.975, 8.278, 13.857], [5.585, 6.609, 8.027], [2.811, 0.039, 6.378], [3.956, 0.166, 11.252], [9.612, 7.793, 6.792], [8.996, 4.578, 7.668], [4.389, 8.449, 6.58], [5.712, 3.369, 7.88], [9.034, 4.283, 17.114], [4.162, 0.068, 22.34], [4.108, 4.857, 17.726], [5.635, 0.07, 20.955], [0.574, 8.59, 17.116], [2.87, 8.826, 22.712], [8.155, 7.068, 20.76], [5.442, 7.173, 16.625], [7.015, 8.749, 19.046], [8.053, 0.041, 18.642], [8.158, 3.569, 20.762], [6.782, 5.392, 19.073], [4.163, 3.569, 22.342], [6.747, 5.322, 21.246], [1.588, 9.017, 18.999], [7.846, 3.715, 18.639], [5.63, 7.07, 20.952], [0.064, 1.818, 22.763], [0.063, 8.82, 22.765], [2.984, 1.767, 15.606], [1.449, 4.871, 18.9], [7.841, 3.646, 15.237], [9.815, 1.483, 15.869], [1.808, 1.725, 19.151], [2.909, 0.07, 20.754], [5.31, 8.818, 22.768], [0.012, 6.85, 17.728], [9.414, 3.569, 22.343], [9.866, 5.327, 12.107], [1.496, 5.323, 21.241], [1.948, 0.285, 16.946], [1.622, 3.063, 16.957], [6.716, 9.714, 14.674], [1.5, 1.821, 21.239], [0.379, 7.072, 20.95], [6.604, 0.385, 17.257], [6.75, 1.819, 21.248], [4.581, 0.486, 15.203], [9.796, 10.038, 17.879], [4.551, 6.944, 11.821], [5.649, 7.374, 18.556], [5.634, 3.57, 20.956], [9.939, 8.37, 15.487], [1.499, 8.822, 21.238], [0.384, 0.071, 20.949], [0.061, 5.32, 22.765], [5.308, 5.32, 22.768], [3.924, 3.445, 15.254], [0.241, 1.458, 17.526], [9.412, 7.07, 22.342], [8.161, 0.063, 20.762], [4.363, 8.882, 18.522], [6.661, 1.882, 19.192], [1.884, 1.387, 14.145], [2.882, 3.54, 18.6], [2.907, 3.572, 20.758], [9.417, 0.067, 22.342], [8.121, 5.322, 22.716], [8.124, 1.822, 22.717], [0.444, 5.072, 17.125], [2.867, 5.325, 22.712], [0.99, 7.542, 13.651], [9.114, 1.934, 18.646], [6.748, 8.82, 21.246], [2.903, 7.079, 20.756], [0.382, 3.572, 20.95], [2.871, 1.822, 22.711], [4.16, 7.071, 22.341], [5.311, 1.819, 22.768], [3.001, 10.318, 18.685], [6.589, 3.104, 17.12], [8.121, 8.819, 22.718], [4.593, 5.203, 15.792], [4.805, 8.595, 15.163], [2.262, 8.263, 15.908], [7.819, 5.856, 11.769], [6.45, 5.016, 15.255], [7.284, 9.17, 12.589], [7.929, 4.084, 13.191], [9.917, 3.75, 14.565], [10.38, 1.226, 13.886], [4.26, 1.755, 17.875], [3.607, 6.664, 14.514]]}, "structure_after_r2SCAN": {"cell_angstrom": [10.5, 10.5, 28.0], "elements": "O Si Si Si O O O Si O O O Si Si O Si O Si Si Si O Si O O Si O O O Si Si O O O O O Si O O Si O O Si O O O O Si O O Si O O O O Si O Si O O O Si Si O O Si O O O O O O O O Hf O O Hf O O O O Hf O O Hf Hf O Hf O O O Hf O Hf O O O O O Hf O Hf O O O Hf O O Hf O O Hf Hf O O Hf O O O O Hf Hf O O O O Hf O Hf O O Hf O O O Hf O O O Hf O Hf O O Hf Tm O Tm O Tm O O Tm O O", "tags": "1110001111100100011011100101100111000101100000110010101100000111001000012121221112122112221111122121211122121111212222112211112222121122222211211111111111", "positions_angstrom": [[4.26, 2.622, 12.09], [4.219, 4.124, 11.469], [6.754, 6.97, 9.157], [1.159, 3.825, 6.02], [6.919, 7.622, 6.036], [6.469, 1.469, 6.257], [10.437, 3.857, 9.831], [9.817, 2.606, 10.614], [9.614, 9.405, 12.807], [6.797, 1.846, 14.798], [1.733, 5.47, 15.478], [8.874, 3.632, 6.346], [10.361, 4.846, 8.521], [5.86, 0.652, 12.756], [3.841, 4.795, 5.824], [1.033, 4.197, 7.607], [7.846, 0.888, 6.935], [7.42, 1.143, 10.026], [3.262, 9.566, 10.184], [4.77, 3.497, 5.425], [9.534, 4.128, 13.079], [7.771, 10.456, 11.012], [3.47, 8.023, 10.57], [8.081, 8.376, 6.92], [1.217, 0.791, 8.257], [10.091, 2.727, 12.29], [1.856, 8.238, 7.438], [1.846, 6.896, 14.666], [0.586, 10.439, 9.454], [8.982, 2.022, 6.639], [10.392, 9.069, 8.89], [5.578, 5.03, 11.683], [6.212, 7.463, 10.689], [5.292, 8.046, 13.06], [2.26, 1.358, 7.154], [3.602, 4.779, 7.423], [3.718, 9.927, 8.647], [5.949, 0.568, 14.392], [2.317, 4.683, 5.232], [8.231, 2.542, 10.369], [4.973, 1.274, 11.542], [7.567, 8.204, 8.479], [1.594, 2.268, 6.005], [10.159, 4.002, 5.394], [4.715, 6.122, 5.502], [6.066, 3.047, 6.308], [3.176, 5.206, 12.026], [5.865, 1.596, 10.245], [0.318, 7.854, 7.913], [0.245, 6.421, 8.687], [1.711, 9.898, 10.457], [8.157, 9.908, 6.378], [8.334, 7.286, 13.112], [4.162, 3.597, 8.366], [10.335, 1.08, 10.365], [5.449, 1.599, 17.508], [7.372, 3.883, 5.784], [3.384, 2.216, 7.966], [7.768, 0.681, 8.52], [3.17, 9.232, 7.271], [5.41, 7.195, 6.512], [3.98, 3.947, 9.888], [7.725, 5.789, 9.6], [9.704, 8.025, 13.668], [5.585, 6.609, 8.027], [2.811, 0.039, 6.378], [4.009, 0.049, 11.21], [9.612, 7.793, 6.792], [8.996, 4.578, 7.668], [4.389, 8.449, 6.58], [5.712, 3.369, 7.88], [8.571, 4.162, 16.923], [3.675, -0.093, 22.102], [3.669, 4.671, 17.536], [5.148, -0.092, 20.717], [0.231, 8.444, 16.868], [2.383, 8.665, 22.474], [7.668, 6.906, 20.523], [5.06, 6.96, 16.452], [6.574, 8.597, 18.812], [7.639, -0.117, 18.392], [7.671, 3.407, 20.524], [6.316, 5.237, 18.863], [3.676, 3.408, 22.105], [6.26, 5.16, 21.009], [1.137, 8.848, 18.786], [7.408, 3.564, 18.408], [5.143, 6.909, 20.715], [-0.424, 1.657, 22.525], [-0.424, 8.659, 22.528], [2.701, 1.51, 15.38], [0.919, 4.644, 18.544], [7.425, 3.674, 15.107], [9.697, 1.399, 15.369], [1.313, 1.555, 18.895], [2.422, -0.091, 20.516], [4.823, 8.656, 22.53], [-0.298, 6.605, 17.098], [8.927, 3.407, 22.105], [9.742, 5.267, 12.031], [1.009, 5.162, 21.003], [1.554, 0.078, 16.714], [1.258, 2.85, 16.645], [6.621, 9.611, 14.558], [1.013, 1.66, 21.002], [-0.108, 6.911, 20.712], [6.186, 0.248, 17.026], [6.263, 1.658, 21.01], [4.401, 0.344, 14.989], [9.372, 9.895, 17.593], [4.421, 6.848, 11.795], [5.235, 7.176, 18.358], [5.147, 3.409, 20.718], [9.637, 8.511, 15.218], [1.012, 8.66, 21.001], [-0.104, -0.09, 20.712], [-0.426, 5.159, 22.528], [4.821, 5.159, 22.531], [3.566, 3.217, 15.062], [-0.173, 1.275, 17.175], [8.925, 6.908, 22.105], [7.674, -0.098, 20.524], [3.927, 8.701, 18.334], [6.224, 1.693, 18.972], [1.738, 1.007, 13.857], [2.378, 3.381, 18.358], [2.42, 3.41, 20.521], [8.93, -0.094, 22.104], [7.634, 5.16, 22.478], [7.636, 1.66, 22.48], [0.104, 4.794, 16.573], [2.38, 5.164, 22.474], [0.66, 7.193, 13.592], [8.661, 1.769, 18.273], [6.261, 8.658, 21.008], [2.416, 6.918, 20.519], [-0.105, 3.41, 20.712], [2.384, 1.661, 22.474], [3.672, 6.91, 22.103], [4.824, 1.658, 22.531], [2.575, 10.14, 18.467], [6.089, 3.0, 16.96], [7.634, 8.658, 22.481], [4.026, 5.044, 15.592], [4.701, 8.499, 15.008], [1.928, 8.103, 15.758], [7.678, 5.682, 11.663], [5.924, 4.854, 14.97], [7.172, 9.054, 12.411], [7.889, 3.902, 13.143], [9.794, 4.251, 14.68], [10.256, 0.801, 13.429], [3.821, 1.535, 17.644], [3.417, 6.75, 14.194]]}, "notes_on_the_results": {"known_limit": "Where our DFT code holds a lanthanide's 4f shell in the core, it uses pslibrary's PAW files with an added f projector. That projector was set by agreement with VASP, so a repeat in VASP isn't wholly independent. "}, "run_times": ["melt and quench of 2 cells with the learned potential PET-MAD, 64 runs (154 atoms): 1,906 to 5,126 s each on 4 vCPUs (AMD EPYC, Intel Xeon).", "r²SCAN relaxation in our DFT code, 128 runs (154 atoms): 114 to 823 s each on 16 vCPUs (AMD EPYC, Intel Xeon).", "HSE06 single point in our DFT code, 4 runs (154 atoms): 477 to 564 s each on 16 vCPUs (AMD EPYC)."]}